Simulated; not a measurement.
{"formula": "LaCuSnS3", "space_group": "Pnma", "property": "spin–orbit splittings at the band edges", "method": {"name": "r²SCAN with spin–orbit coupling", "program": "dft", "known_error": "In our tests on 11 semiconductors with no atom heavier than tellurium, r²SCAN's split-off energies were typically 5% under the measured ones (in Carrier and Wei, arXiv:cond-mat/0403409), while its gaps are usually too narrow, and its spin splittings have had only one test against measurement (Sakano et al., arXiv:1205.3005)."}, "notes": ["The bands, and so the gap, were made self-consistent with spin–orbit coupling, with no atom moved.", "The crystal has an inversion, which with time reversal keeps every level twofold, so no band's spins are split.", "Coordinates of k are in the reciprocal axes of the conventional cell.", "The remaining notes are on the crystal's structure and ground state.", "r²SCAN puts Cu's and Ag's filled d levels too high, so such a compound's gap is typically 0.6 to 1.1 eV too narrow, and can close."], "values": {"r²SCAN_gap_without_the_coupling_eV": 1.09, "r²SCAN_gap_with_the_coupling_eV": 1.06, "valence_top_at": "near k = (0, 0, 0.25)", "conduction_bottom_at": "near k = (0, 0, 0.46)", "valence_spin_splitting_meV": 0, "valence_spin_splitting_coefficient_α_eV_Å": 0, "conduction_spin_splitting_meV": 0, "conduction_spin_splitting_coefficient_α_eV_Å": 0}, "structure": {"cell": {"a": 11.196, "b": 4.152, "c": 11.456}, "sites": [["La", "4c", 0.0132, 0.25, 0.177], ["Cu", "4c", 0.25, 0.25, 0.7947], ["Sn", "4c", 0.1625, 0.25, 0.5262], ["S", "4c", 0.1101, 0.25, 0.9392], ["S", "4c", 0.2785, 0.25, 0.1958], ["S", "4c", 0.447, 0.25, 0.8655]], "relaxed_in": "r²SCAN", "starting_structure": "a calculated one from the Open Quantum Materials Database"}, "ground_state": {"method": "r²SCAN", "program": "dft", "energy_above_hull_meV_per_atom": 59, "magnetic_order": "none"}, "notes_on_the_results": {"notes": ["Without the coupling, neither edge is a threefold level that lies clear of the other bands, so no split-off energy is given."]}, "run_times": {"this_property": ["r²SCAN+SOC single point with band energies (24 atoms, 20 k-points, with a search for the band edges over many further k-points): 25 s on 16 vCPUs (AMD EPYC)."]}}